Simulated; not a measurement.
{"formula": "Rb2NaNpS4", "space_group": "P2/m", "property": "band gap", "method": {"name": "HSE06, without phonons or spin–orbit coupling", "program": "dft", "known_error": "We have no test on such magnets, and in our tests on four magnetic dioxides of actinides HSE06 missed the measured gap by 0.3 eV on average."}, "notes": ["Whether the gap is direct is judged in the zone of the magnetic cell, which is twice as large as the crystal's primitive cell and folds its bands.", "Spin–orbit coupling, which is left out, splits a partly filled f shell, and may change this gap markedly.", "The remaining notes are on the crystal's structure and ground state.", "A partly filled 5f shell has several states in r²SCAN, and a calculation can end in one that is up to 0.1 eV per atom above the lowest, with another gap and another ranking of the magnetic orders.", "The ground state's moments on neptunium are the spins alone, without the orbital moments that spin–orbit coupling brings. The real moments on neptunium, and their order, may be quite different, or they may vanish.", "r²SCAN puts the filled 5f levels of neptunium too high and the empty ones too low, so the real gap may be much wider than r²SCAN's.", "r²SCAN+rVV10 can choose the wrong magnetic order, or give one to a crystal that really has none."], "structure": {"cell": {"a": 7.012, "b": 4.122, "c": 7.874, "beta": 107.24}, "sites": [["Rb", "1a", 0, 0, 0], ["Rb", "1e", 0.5, 0.5, 0], ["Na", "1f", 0, 0.5, 0.5], ["Np", "1g", 0.5, 0, 0.5], ["S", "2m", 0.2689, 0, 0.6905], ["S", "2n", 0.2876, 0.5, 0.3078]], "relaxed_in": "r²SCAN+rVV10", "starting_structure": "a calculated one from the Alexandria database"}, "values": {"band_gap_eV": 1.6, "gap_type": "indirect", "least_direct_gap_eV": 1.69, "band_gap_with_spin_orbit_eV": null}, "ground_state": {"method": "r²SCAN+rVV10", "program": "dft", "energy_above_hull_meV_per_atom": 62, "band_gap_eV": 0.85, "band_gap_with_spin_orbit_eV": 0.7, "magnetic_order": "antiferromagnetic"}, "notes_on_the_results": {"notes": ["HSE06 with spin–orbit coupling isn't set up here for magnets. The change that the coupling makes in r²SCAN+rVV10 would leave a gap of 1.45 eV, but what it does to this partly filled shell there needn't hold in HSE06."]}, "run_times": {"this_property": ["HSE06 single point with band energies, 2 runs (16 atoms, 18 k-points, bands at 8 k-points, spin-polarised): 11 to 90 min each on 16 vCPUs (Intel Xeon).", "PBEsol+U single point, 3 runs (16 atoms, 6 k-points, spin-polarised): 16 to 94 s each on 4 vCPUs (Intel Xeon), summing to 2.4 min.", "PBEsol+U search for the lowest filling of the orbitals (16 atoms, 6 k-points, spin-polarised, light settings): 5.3 min on 4 vCPUs (Intel Xeon).", "Together these used 27 vCPU-hours."]}}